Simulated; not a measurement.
{"formula": "LaNiCuZn", "space_group": "R3m", "property": "Bader charges", "method": {"name": "r²SCAN, with Bader's analysis of the density", "program": "our DFT code", "known_error": "In our tests on over 100 crystals, our DFT code's and VASP's mean charges of an element differed by 0.01 e in the median, and by about 0.3 e at most, in perchlorates, where our DFT code's match a calculation with all the electrons."}, "notes": ["A Bader charge is not an oxidation state: in a salt it's usually smaller, and in an alloy it also counts how the atoms share the space.", "Our own script averages the atoms' charges, and gives any maximum of the density on a bond between two like atoms of a non-metal or metalloid to those atoms.", "Electrons between the atoms, as in an electride, count as an atom's unless the density has a maximum there."], "structure": {"cell": {"a": 4.228, "c": 14.438}, "sites": [["La", "3a", 0, 0, 0], ["Ni", "3a", 0, 0, 0.1958], ["Cu", "3a", 0, 0, 0.8022], ["Zn", "3a", 0, 0, 0.5071]], "relaxed_in": "r²SCAN", "starting_structure": "a calculated one from the Alexandria database"}, "values": {"mean_charges_e": {"La": 1.37, "Ni": -0.7, "Cu": -0.56, "Zn": -0.12}, "mean_basin_volumes_Å3": {"La": 23.5, "Ni": 17.4, "Cu": 17.2, "Zn": 16.5}}, "ground_state": {"method": "r²SCAN", "program": "our DFT code", "energy_above_hull_meV_per_atom": 19, "magnetic_order": "none"}, "run_times": {"this_property": ["Our DFT code, r²SCAN single point with Bader charges (4 atoms, 3,125 k-points): 50 s on 4 vCPUs (AMD EPYC)."]}}